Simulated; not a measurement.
{"formula": "AgHg2GaSe4", "space_group": "I-42m", "property": "effective masses", "method": {"name": "HSE06 with spin–orbit coupling and without phonons, as the bare bands' conductivity masses, averaged over each edge's carriers at 300 K", "program": "dft"}, "notes": ["The remaining notes are on the crystal's structure and ground state.", "r²SCAN+rVV10 puts Cu's and Ag's filled d levels too high, so such a compound's gap is typically 0.6 to 1.1 eV too narrow, and can close."], "caution": "Some of these results are doubtful; see the notes after them.", "values": {"electron_mass_mₑ": 0.065, "electron_density_of_states_mass_mₑ": 0.059, "effective_density_of_conduction_states_at_300_K_per_cm3": 3.6e+17, "hole_mass_mₑ": 0.82, "hole_mass_in_the_lightest_direction_mₑ": 0.7, "hole_mass_in_the_heaviest_direction_mₑ": 0.9, "hole_density_of_states_mass_mₑ": 0.87, "effective_density_of_valence_states_at_300_K_per_cm3": 2e+19}, "structure": {"cell": {"a": 6.063, "c": 11.613}, "sites": [["Ag", "2a", 0, 0, 0], ["Hg", "4d", 0, 0.5, 0.25], ["Ga", "2b", 0, 0, 0.5], ["Se", "8i", 0.2346, 0.2346, 0.3849]], "relaxed_in": "r²SCAN+rVV10", "starting_structure": "a calculated one, made by putting other elements into a structure from the Materials Project or the Crystallography Open Database and relaxing it with the learned potential PET-OMat"}, "ground_state": {"method": "r²SCAN+rVV10", "program": "dft", "energy_above_hull_meV_per_atom": 14, "magnetic_order": "none"}, "notes_on_the_results": {"notes": ["Electrons at 300 K, from the DFT code's levels in HSE06, with spin–orbit coupling. The sums are on a k-mesh of 174,960 points, calculated only where there are carriers. HSE06's levels were found at 48 distinct points, and give a gap of 0.51 eV. The electrons lie in one valley at Γ.", "Over all their valleys, the conductivity mass is 0.065 mₑ in all directions. The density-of-states mass is 0.059 mₑ, and so the complexity factor is 0.9, which is that mass over the conductivity mass's harmonic mean in all three directions, both unrounded, to the power 3/2. Among the calculated states within 0.1 eV of the edge, the next band lies at least 3.01 eV higher at the same wavevector.", "By our limits, HSE06 was made self-consistent on a thinned k-mesh here. In our tests such a mesh left light masses up to 7% off where the direct gap was under 0.8 eV.", "The least direct gap is only 0.51 eV. Light masses often go nearly as that gap, and then share HSE06's error in it. Their mean at 300 K can be well above the mass at the edge itself.", "Holes at 300 K, from the DFT code's levels in HSE06, with spin–orbit coupling. The sums are on a k-mesh of 5,120 points, calculated only where there are carriers. HSE06's levels were found at 75 distinct points, and give a gap of 0.51 eV. The holes lie in one valley at Γ.", "Over all their valleys, the conductivity mass is 0.90 mₑ in the ab plane and 0.70 along c, with a harmonic mean of 0.82. The density-of-states mass is 0.87 mₑ, and so the complexity factor is 1.1, which is that mass over the conductivity mass's harmonic mean in all three directions, both unrounded, to the power 3/2. Among the calculated states within 0.1 eV of the edge, the next band lies at least 0.05 eV lower at the same wavevector."], "on_the_method": {"known_error": "We have no test on so narrow a gap, and in our tests on 15 crystals without moments and with gaps over 1 eV, HSE06's electron masses were typically 10% from the measured ones, while holes' are less sure."}}, "run_times": {"this_property": ["HSE06 single point with band energies, 2 runs (8 atoms, 75 k-points): 36 s (bands at 3 k-points) and 38 s (bands at 1 k-point) on 16 vCPUs (AMD EPYC).", "HSE06 single point (8 atoms, 75 k-points): 45 s on 16 vCPUs (Intel Xeon).", "r²SCAN single point with band energies, 2 runs (8 atoms, 32 k-points, bands at 36 k-points): 14 to 18 s each on 4 vCPUs (AMD EPYC).", "r²SCAN+SOC single point with band energies, 2 runs (8 atoms, 32 k-points, bands at 36 k-points): 30 to 35 s each on 16 vCPUs (AMD EPYC).", "HSE06+SOC single point with band energies, 23 runs (8 atoms, 32 k-points): from 3.1 min (bands at 2 k-points) to 7.0 min (bands at 9 k-points) on 16 vCPUs (AMD EPYC), summing to 97 min.", "Together these used 27 vCPU-hours."]}}